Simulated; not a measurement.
{"material": "amorphous Ge₁₄S₆₇Se₁₉", "nominal_atomic_percent": {"Ge": 14.0, "S": 67.0, "Se": 19.0}, "how_its_cells_were_made": "A learned potential (a NEP) cooled 6 melts of about 100 atoms (starting temperature 1200 K) at 0.7 K/ps, under 0.3 GPa, and another, PET-MAD, annealed them. VASP, in r²SCAN+rVV10 without spin, then relaxed each glass's atoms and volume at 0 K. The melts were cooled under a load, which was chosen to bring six trial glasses near their measured densities. So fast a quench leaves more disorder than a real glass has, and the composition may really crystallise or unmix.", "cells": 6, "density": {"method": "The volume that VASP's r²SCAN+rVV10 gave after the learned potential's quench.", "known_error": "It was about 4% under the measured density in 32 chalcogenide glasses and films.", "g_per_cm3": 2.73}, "thermal_conductivity": {"method": "Calculated by the harmonic theory of Allen and Feldman, in r²SCAN+rVV10 without spin, by our plane-wave PAW DFT code. That relaxed each cell's atoms again at its volume, to 0.003 eV/Å, and found its force constants by perturbation theory, at 300 eV and Γ. They were interpolated to 4×4×4 wavevectors, with the long-ranged forces of the Born charges. A mode's diffusivity sums its couplings to the others by the heat flux, and we gave that sum's delta function a Gaussian's standard deviation of 0.56 to 0.57 meV, which is four spacings of the lower half of the modes. The modes have Bose–Einstein statistics, and the structure is frozen at every temperature. Anharmonicity, the long free paths of sound waves, any electrons' heat and a film's interfaces are left out.", "known_error": "It usually reads low, and it failed its check on changes. For about 35 chalcogenide glasses and films at room temperature, it gave a median of about 0.75 of the measured value, and 0.6 to 1.15 for eight in ten. Most bulk selenides read about 0.7, as did Ge₂Sb₂Te₅, the best-measured film, while one laboratory's films and two Te-rich glasses mostly read high. It followed the changes among bulk Ge–Ga–Se glasses, but among like tellurides it did worse than assuming none. Other temperatures are unchecked, and many such glasses soften or crystallise below 600 K.", "numerical_tests": "In tests on about ten chalcogenide cells, another k-point moved the value at 300 K by up to 4%, and the recommended 500 eV by about 1% at most. Leaving out the Born charges' forces lowered it by 2 to 6%. VASP's force constants, with our own sum, gave 7% more in one cell. Twice the atoms moved GeSe₂'s by −1 ± 3%.", "at_300_k_w_per_m_k": 0.135, "its_standard_error_over_the_cells": 0.004, "by_cell_at_300_k_w_per_m_k": {"1": 0.125, "2": 0.14, "3": 0.147, "4": 0.144, "5": 0.132, "6": 0.124}, "thermal_diffusivity_at_300_k_mm2_per_s": 0.104, "by_temperature_w_per_m_k": {"100 K": 0.119, "150 K": 0.127, "200 K": 0.132, "250 K": 0.134, "300 K": 0.135, "400 K": 0.137, "500 K": 0.137, "600 K": 0.138}}, "minimum_thermal_conductivity": {"method": "Cahill and Pohl's formula, for comparison, with the speeds of sound from Voigt's averages of VASP's r²SCAN+rVV10 elastic constants. For those a learned potential proposed how the ions follow a strain.", "known_error": "It reads high. For about 35 chalcogenides, the value at 300 K was a median 1.3 times the measured one, and 1.1 to 2.1 for eight in ten. Such cells' Young's moduli average about 14% under the measured ones, so the speeds are probably a little low.", "longitudinal_and_transverse_speeds_km_per_s": [2.27, 1.22], "at_300_k_w_per_m_k": 0.28, "at_high_temperature_w_per_m_k": 0.28}, "thermodynamics": {"method": "Our harmonic sums over the same r²SCAN+rVV10 modes of our DFT code, at constant volume.", "known_error": "They weren't checked against measurements. They leave out anharmonicity, expansion, the glass transition and the configurational entropy.", "heat_capacity_j_per_g_k": {"100 K": 0.293, "150 K": 0.373, "200 K": 0.424, "250 K": 0.456, "300 K": 0.476, "400 K": 0.5, "500 K": 0.512, "600 K": 0.518}, "vibrational_entropy_at_300_k_j_per_k_and_mole_of_atoms": 34.2, "zero_point_energy_mev_per_atom": 39.4}, "vibrations": {"method": "Our sums over the same harmonic r²SCAN+rVV10 modes and Allen–Feldman diffusivities of our DFT code, with the cells pooled. A participation ratio is 1 where all atoms share a mode's energy equally.", "known_error": "They weren't checked against measurements. In four cells of various glasses, VASP's wavenumbers agreed within about 5 cm⁻¹ (root mean square). So small a cell describes the lowest band poorly, and overstates a localised mode's participation ratio.", "columns": ["per cent of the modes", "their mean diffusivity in mm²/s", "per cent of the conductivity at 300 K", "their mean participation ratio at Γ", "per cent of the infrared intensity at Γ, by the Born charges of every cell"], "by_wavenumber_per_cm": {"0 to 50": [13.3, 0.308, 44.1, 0.4, 0.2], "50 to 100": [17.7, 0.164, 31.1, 0.41, 1.2], "100 to 150": [13.4, 0.093, 13.1, 0.34, 3.2], "150 to 200": [11.5, 0.05, 5.8, 0.22, 6.3], "200 to 250": [6.7, 0.012, 0.8, 0.08, 3.3], "250 to 300": [3.9, 0.007, 0.3, 0.06, 5.2], "300 to 350": [7.0, 0.013, 0.8, 0.07, 16.2], "350 to 400": [13.1, 0.031, 3.4, 0.11, 48.6], "400 to 450": [6.7, 0.01, 0.5, 0.06, 11.8], "450 to 500": [5.8, 0.002, 0.1, 0.03, 3.4], "500 to 550": [0.9, 0.001, 0.0, 0.03, 0.6]}}, "dielectric_response": {"method": "Perturbation theory in r²SCAN+rVV10 by our DFT code, on one shifted k-point, with the ions' part from the harmonic modes at Γ. One soft mode can dominate that part in a cell, so these are medians over every cell.", "known_error": "These weren't checked against measurements, and defect levels in a quenched cell's gap can inflate them. In 99 chalcogenide cells the electronic constant was a median 6% above that of a method in VASP, and the static one 9%.", "electronic_dielectric_constant": 4.81, "static_dielectric_constant": 5.66, "mean_born_charges_e": {"Ge": 2.37, "S": -0.47, "Se": -0.1}}, "run_times": ["r²SCAN+rVV10 relaxation, perturbation theory with a field and Allen–Feldman sums in our DFT code, 6 runs (100 atoms): 571 to 718 s each on 16 vCPUs (AMD EPYC)."]}